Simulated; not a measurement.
{"formula": "BaSr2As2", "space_group": "P-3m1", "property": "point defect", "of": {"defect": "Sr vacancy"}, "method": {"name": "r²SCAN+rVV10 supercell at one k-point, searched from several starting structures in PBEsol, corrected for its size, and set against HSE06's band edges", "program": "VASP 6.6.1, with our DFT code for the band edges and the permittivity, and pydefect 0.10.1 for the correction"}, "notes": ["Charges from +4 to −2 were calculated, in a supercell of 50 atoms whose images lie 11.9 Å apart. There, at one mean-value k-point, away from Γ, VASP relaxed 19 defect structures with PBEsol, and then, with r²SCAN+rVV10, the best at each charge that the defect held. A relaxation stops, often at its first step in the second functional, once it is predicted to gain under 4 meV more in the first or 8 meV in the second, and that gain is counted. One that runs out of steps may have up to 50 meV left. The size correction (after Kumagai and Oba) uses a static permittivity of 13.6 to 15.8 by axis.", "The remaining notes are on the crystal's structure and ground state.", "The gap in r²SCAN+rVV10 is typically 20 to 30% too narrow, by our tests."], "caution": "Some of these results are doubtful; see the notes after them.", "structure": {"cell": {"a": 5.116, "c": 7.905}, "sites": [["Ba", "1a", 0, 0, 0], ["Sr", "2d", "1/3", "2/3", 0.3496], ["As", "2d", "1/3", "2/3", 0.7591]], "relaxed_in": "r²SCAN+rVV10", "starting_structure": "a calculated one from the Alexandria database"}, "values": {"stable_charges": null, "transition_levels": null, "formation_energy_with_fermi_level_at_valence_band_top_eV": null, "formation_energy_with_fermi_level_in_mid_gap_eV": null}, "ground_state": {"method": "r²SCAN+rVV10", "program": "our DFT code", "energy_above_hull_meV_per_atom": 2, "magnetic_order": "none"}, "notes_on_the_results": {"notes": ["The band edges are HSE06's, by our DFT code, 2.0 eV apart. Aligned by the mean electrostatic potential, HSE06's valence-band top lies 0.21 eV below r²SCAN+rVV10's, and its conduction-band bottom 0.15 eV above r²SCAN+rVV10's, whose gap is 1.67 eV with the supercell's settings. Unless it is said below, a deep level stays put while those edges move, so its depth changes by that edge's shift.", "The defect's levels aren't settled, since at a charge of 0 the whole cell rearranged. Started from the same rearrangement, the perfect supercell gains nothing that matters in PBEsol, so the rearrangement is the defect's own, and reaches too far for this cell.", "The study goes on without counting those runs of the defect, so none of the numbers below is settled. As the Fermi level rises through the gap, the defect's charge goes from +3 to −1, then −2. (+3/−1) isn't settled: at a charge of 0, a state that holds its hole may be missing. The charge of +3 may not be stable at all, since the state at a charge of 0 may lie lower. (−1/−2) lies 0.62 eV above the valence-band top and 1.40 eV below the conduction-band bottom: its hole traps itself on a single As (one with 3 Ba and 3 Sr neighbours). That comes from the closed shell's own orbital, counted from the band edge, which avoids the self-interaction that spreads such a carrier. This level moves with that edge, so HSE06's shift is no part of its depth. In our tests a carrier that spreads this far over its neighbours came out 0.2 to 0.3 eV too deep in a cell of the usual size.", "At a charge of −2, its 4 nearest As (at first 3.08 to 3.24 Å away) move by 0.2 to 0.4 Å outwards. At a charge of +3, with one unpaired electron, one As atom nearby moves 3.1 Å, into the empty site, and then has 3 As at 2.54 Å. At a charge of −1 the defect has the trapped hole. 44% of its orbital is on one As, with 12% on another As, 4.5 Å away. The first As's 3 bonds to Sr, of 3.07 Å, lengthen by 0.04 Å, and its 3 bonds to Ba, of 3.31 Å, lengthen by between 0.09 and 0.12 Å.", "Formation energy, not settled: 1.93 eV with the Fermi level in mid-gap (1.50 eV at the valence-band top and −0.09 eV at the conduction-band bottom), under the conditions of growth that favour the defect most, with a chemical potential, counted from the element at 0 K, of −1.17 eV for Sr, in equilibrium with solid Ba₃As₂ (structure by analogy), solid Sr₃As₂ (structure by analogy) and solid Ba₅As₄ (structure by analogy). Under the conditions that favour it least, it costs 0.36 eV more. Where the energy is below zero, the defect would form until it had moved the Fermi level. These energies put the crystal 2 meV per atom above its competing phases of other formulas, which is within the functional's error, so it is taken as level with them, which narrows the chemical potentials' range or fixes them.", "At a charge of −1 the defect can capture an electron from the conduction-band bottom, which frees 1.40 eV. Its luminescence isn't settled, since its levels aren't, so these numbers are only for information. The atoms then move, by 3.6 amu^½ Å in mass-weighted distance, and give 0.27 eV to phonons, so the emission peaks at 1.13 eV. Of that relaxation, 0.13 eV is the correction for the cell's size, mostly for the ions' polarisation beyond it. The motion and its forces are only those within the cell. By the forces that set off that motion, the phonons' mean energy is 16 meV, and so the Huang–Rhys factor is 17. That makes the band 0.15 eV wide at half its height in the cold, and 0.28 eV at 300 K. The two states' parabolas cross 1.2 eV up, which is the classical barrier to capture without light. Any error in HSE06's gap passes into these energies.", "At a charge of 0 at least one starting structure didn't settle, or rearranged the whole cell, and is left out. At a charge of 0 or above, the vacancy's holes can bond the anions around it in many ways. So further starting structures brought those anions together, or moved one towards the empty site. The most promising new structures, if any, were also relaxed in r²SCAN+rVV10, and count where it finds them clearly lower. A still lower one isn't ruled out.", "These further numbers aren't settled. A state at a charge of +4 isn't counted, since this method can't put a further, loosely held hole on the same footing as the trapped first one. Another state at a charge of 0 isn't counted, since the whole cell rearranged. If they are counted, then by r²SCAN+rVV10's own states, at +4, +3, +2, +1, 0, −1 and −2, without the trapped one, (+4/+3) lies 0.12 eV above the valence-band top, the metastable (0/−1) lies 0.48 eV above the valence-band top, (+3/−2) lies 0.49 eV above the valence-band top and the uncounted state at a charge of 0 misses being stable by 0.12 eV. A carrier in a wide orbital is counted from its band edge there, and moves with it from r²SCAN to HSE06. The energy of so spread a hole depends on the cell. At its one k-point, the perfect crystal's highest filled level lies 0.03 eV below the valence-band top.", "At a charge of +3 it has in effect become As on Sr's site beside a vacancy of As. No barrier to that change was calculated, so a plain vacancy may persist, with other levels. Only the nearest neighbours are listed, so longer bonds may be left out."], "on_the_method": {"known_error": "This sort of defect wasn't checked systematically, but donors' levels deeper than 0.1 eV were 0.4 eV from measured ones on average, and anion vacancies' 0.6 eV; formation energies were 0.5 eV off for Schottky and Frenkel pairs, nearly all in halides, and a like calculation of neutral oxygen vacancies was 0.8 eV off."}}, "run_times": {"this_property": ["Our DFT code, r²SCAN single point, 2 runs (5 atoms): 7 s (75 k-points) and 9 s (288 k-points) on 4 vCPUs (AMD EPYC).", "Our DFT code, r²SCAN single point with band energies, 4 runs (5 atoms, 75 k-points): from 8 s (bands at 21 k-points) to 12 s (bands at 61 k-points) on 4 vCPUs (AMD EPYC), summing to 38 s.", "Our DFT code, HSE06 single point with band energies (5 atoms, 75 k-points, bands at 3 k-points): 32 s on 16 vCPUs (AMD EPYC).", "Our DFT code, r²SCAN single point with band energies (5 atoms, 144 k-points, bands at 4 k-points): 6 s on 4 vCPUs (AMD EPYC).", "Our DFT code, r²SCAN DFPT Γ-point phonons, permittivity and Born charges with their ground state (5 atoms, 108 k-points, further k-points of its own for the field's response): 24 s on 16 vCPUs (AMD EPYC).", "pydefect, finite-size charge corrections, 26 runs: 2 to 7 s each on 4 vCPUs, summing to 79 s.", "Its runs, timed or not, include those on the perfect crystal, and any on an element, but not those behind its hull of competing phases."]}}